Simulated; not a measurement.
{"material": "amorphous Si₀.₈Ta₀.₂O₂.₁ on GaN", "family": "amorphous insulators on GaN and silicon carbide", "design": {"channel": "GaN", "host": "Si", "guest": "Ta", "share": 0.2, "nitrogen": 0}, "what": "one periodic stack of amorphous Si₀.₈Ta₀.₂O₂.₁ and GaN(0001), with two interfaces", "formula": "Ga120Ta8H18N120O93Si32", "method": "Quenched from the melt with the learned potential PET-MAD, and partly relaxed in r²SCAN with the channel's inner planes held. The barriers use this stack's line-up, HSE06 edges for the channel, and dielectric-dependent PBE0 edges for the vibrating glass. The channel is two mirrored halves, whose backs are capped with hydrogen and face each other across a gap.", "check_against_measurements": {"summary": "Barriers for holes were compared with 18 photoemission values from three groups, mostly of simple oxides on GaN. A change of insulator within one group's values was 0.63 eV off, against 1.03 eV for predicting no change, but among the metal oxides alone it was hardly better than predicting no change. Barriers for electrons failed the same check (1.6 eV off, no better than no change), and oxynitrides, the interface's own dipole and the other properties are unchecked.", "properties": {"barrier for holes": {"bar": "missed, with an error in a change of 0.63 eV, where 0.5 was allowed and predicting no change gives 1.03", "least_change_taken_as_resolved": "0.65 eV"}}, "failed": {"barrier for electrons": "an error in a change of 1.63 eV, against a bar of 0.50 and 1.60 for predicting no change"}}, "known_limit": "Against 12 measured cases on GaN and SiC, ten of this method's conduction edges were within about 0.8 eV, as often high as low. MgO's was about 3 eV too low, and that of an oxide of Al and Ti 1.5 eV too high. So a change in the barrier for electrons between insulators was no better than predicting none.", "caveats": ["By our own rule, a cell is partly crystallised if its cations' strongest Bragg peak is over half a perfect crystal's. Glassy ones have 0.15 to 0.4 of it, and some lie between.", "The hybrid's gaps of these glasses can miss those of real films by about 2 eV either way. Silica's is 9.9 eV against a measured 8.9 (Afanas'ev and Stesmans, 2000), and MgO's barriers on GaN are 2.3 eV for holes and 0.1 for electrons, against a measured 1.2 and 2.8 (Supardan and colleagues, 2019)."], "against_photoemission": "This very pair wasn't compared. In the check's SiO₂ on GaN, the barrier for holes is within 0.1 eV of the median of 2 series of measurements (whose values span 1.2 eV). This design may miss by another amount.", "quench_ps": 13.8, "partly_crystallised": false, "strongest_bragg_peak_of_the_cations": 0.229, "barriers_ev": {"electrons": 2.753, "holes": 2.337}, "r2scan_gap_at_one_k_point_ev": 1.751, "largest_force_left_ev_angstrom": 0.125, "structure_from_learned_potential": {"lattice_angstrom": [[9.567, 5.524, 0.0], [-9.567, 5.524, 0.0], [0.0, 0.0, 48.371]], "sites_fractional": [["Ga", 0.9997, 0.5017, 0.5805], ["Ga", 0.1672, 0.8374, 0.5837], ["Ga", 0.9962, 0.0046, 0.5809], ["Ga", 0.1656, 0.3339, 0.5755], ["Ga", 0.3387, 0.6708, 0.58], ["Ga", 0.3324, 0.1689, 0.5801], ["Ga", 0.4945, 0.5059, 0.5795], ["Ga", 0.6634, 0.8342, 0.5813], ["Ga", 0.5098, 0.0021, 0.5835], ["Ga", 0.6634, 0.3302, 0.5772], ["Ga", 0.8335, 0.6684, 0.5743], ["Ga", 0.8335, 0.1668, 0.5815], ["N", 0.1681, 0.6721, 0.5683], ["N", 0.3378, 0.0023, 0.5699], ["N", 0.1666, 0.1652, 0.5656], ["N", 0.3288, 0.4995, 0.5641], ["N", 0.5015, 0.8382, 0.566], ["N", 0.4974, 0.3365, 0.5663], ["N", 0.6663, 0.6676, 0.5673], ["N", 0.8339, 0.0019, 0.566], ["N", 0.6684, 0.1673, 0.5663], ["N", 0.8314, 0.5004, 0.5664], ["N", 0.0007, 0.837, 0.568], ["N", 0.9974, 0.3346, 0.5669], ["Ga", 0.1678, 0.6681, 0.5274], ["Ga", 0.3352, 0.0001, 0.528], ["Ga", 0.1669, 0.1659, 0.5258], ["Ga", 0.3331, 0.5006, 0.5251], ["Ga", 0.5004, 0.8345, 0.5266], ["Ga", 0.4986, 0.3334, 0.5263], ["Ga", 0.6651, 0.6674, 0.5261], ["Ga", 0.8335, 0.0005, 0.5267], ["Ga", 0.6665, 0.1647, 0.5266], ["Ga", 0.8332, 0.4989, 0.5255], ["Ga", 0.0024, 0.8361, 0.5265], ["Ga", 0.9983, 0.3326, 0.5264], ["N", 0.0, 0.5, 0.5131], ["N", 0.1667, 0.8333, 0.5131], ["N", 0.0, 0.0, 0.5131], ["N", 0.1667, 0.3333, 0.5131], ["N", 0.3333, 0.6667, 0.5131], ["N", 0.3333, 0.1667, 0.5131], ["N", 0.5, 0.5, 0.5131], ["N", 0.6667, 0.8333, 0.5131], ["N", 0.5, 0.0, 0.5131], ["N", 0.6667, 0.3333, 0.5131], ["N", 0.8333, 0.6667, 0.5131], ["N", 0.8333, 0.1667, 0.5131], ["Ga", 0.0, 0.5, 0.4727], ["Ga", 0.1667, 0.8333, 0.4727], ["Ga", 0.0, 0.0, 0.4727], ["Ga", 0.1667, 0.3333, 0.4727], ["Ga", 0.3333, 0.6667, 0.4727], ["Ga", 0.3333, 0.1667, 0.4727], ["Ga", 0.5, 0.5, 0.4727], ["Ga", 0.6667, 0.8333, 0.4727], ["Ga", 0.5, 0.0, 0.4727], ["Ga", 0.6667, 0.3333, 0.4727], ["Ga", 0.8333, 0.6667, 0.4727], ["Ga", 0.8333, 0.1667, 0.4727], ["N", 0.1667, 0.6667, 0.4594], ["N", 0.3333, 1.0, 0.4594], ["N", 0.1667, 0.1667, 0.4594], ["N", 0.3333, 0.5, 0.4594], ["N", 0.5, 0.8333, 0.4594], ["N", 0.5, 0.3333, 0.4594], ["N", 0.6667, 0.6667, 0.4594], ["N", 0.8333, 1.0, 0.4594], ["N", 0.6667, 0.1667, 0.4594], ["N", 0.8333, 0.5, 0.4594], ["N", 0.0, 0.8333, 0.4594], ["N", 1.0, 0.3333, 0.4594], ["Ga", 0.1667, 0.6667, 0.419], ["Ga", 0.3333, 1.0, 0.419], ["Ga", 0.1667, 0.1667, 0.419], ["Ga", 0.3333, 0.5, 0.419], ["Ga", 0.5, 0.8333, 0.419], ["Ga", 0.5, 0.3333, 0.419], ["Ga", 0.6667, 0.6667, 0.419], ["Ga", 0.8333, 1.0, 0.419], ["Ga", 0.6667, 0.1667, 0.419], ["Ga", 0.8333, 0.5, 0.419], ["Ga", 0.0, 0.8333, 0.419], ["Ga", 1.0, 0.3333, 0.419], ["N", 0.0, 0.5, 0.4057], ["N", 0.1667, 0.8333, 0.4057], ["N", 0.0, 0.0, 0.4057], ["N", 0.1667, 0.3333, 0.4057], ["N", 0.3333, 0.6667, 0.4057], ["N", 0.3333, 0.1667, 0.4057], ["N", 0.5, 0.5, 0.4057], ["N", 0.6667, 0.8333, 0.4057], ["N", 0.5, 0.0, 0.4057], ["N", 0.6667, 0.3333, 0.4057], ["N", 0.8333, 0.6667, 0.4057], ["N", 0.8333, 0.1667, 0.4057], ["Ga", 0.0, 0.5, 0.3653], ["Ga", 0.1667, 0.8333, 0.3653], ["Ga", 0.0, 0.0, 0.3653], ["Ga", 0.1667, 0.3333, 0.3653], ["Ga", 0.3333, 0.6667, 0.3653], ["Ga", 0.3333, 0.1667, 0.3653], ["Ga", 0.5, 0.5, 0.3653], ["Ga", 0.6667, 0.8333, 0.3653], ["Ga", 0.5, 0.0, 0.3653], ["Ga", 0.6667, 0.3333, 0.3653], ["Ga", 0.8333, 0.6667, 0.3653], ["Ga", 0.8333, 0.1667, 0.3653], ["N", 0.1667, 0.6667, 0.352], ["N", 0.3333, 1.0, 0.352], ["N", 0.1667, 0.1667, 0.352], ["N", 0.3333, 0.5, 0.352], ["N", 0.5, 0.8333, 0.352], ["N", 0.5, 0.3333, 0.352], ["N", 0.6667, 0.6667, 0.352], ["N", 0.8333, 1.0, 0.352], ["N", 0.6667, 0.1667, 0.352], ["N", 0.8333, 0.5, 0.352], ["N", 0.0, 0.8333, 0.352], ["N", 1.0, 0.3333, 0.352], ["H", 0.3333, 1.0, 0.331], ["H", 0.1667, 0.1667, 0.331], ["H", 0.3333, 0.5, 0.331], ["H", 0.5, 0.8333, 0.331], ["H", 0.6667, 0.6667, 0.331], ["H", 0.6667, 0.1667, 0.331], ["H", 0.8333, 0.5, 0.331], ["H", 0.0, 0.8333, 0.331], ["H", 1.0, 0.3333, 0.331], ["Ga", 0.9989, 0.4991, 0.0023], ["Ga", 0.171, 0.8358, 0.0032], ["Ga", 0.0006, 0.9963, 0.0006], ["Ga", 0.1672, 0.3337, 0.002], ["Ga", 0.3276, 0.6648, 0.0], ["Ga", 0.3288, 0.1672, 0.0021], ["Ga", 0.4962, 0.5049, 0.9992], ["Ga", 0.6687, 0.8392, 0.9977], ["Ga", 0.4965, 0.0032, 0.999], ["Ga", 0.659, 0.3298, 0.0012], ["Ga", 0.8254, 0.6543, 0.9969], ["Ga", 0.8355, 0.1759, 0.0007], ["N", 0.1657, 0.6661, 0.015], ["N", 0.3343, 0.0031, 0.0151], ["N", 0.1621, 0.164, 0.0143], ["N", 0.333, 0.5034, 0.0148], ["N", 0.4989, 0.835, 0.0107], ["N", 0.4977, 0.3388, 0.0135], ["N", 0.6685, 0.6719, 0.0111], ["N", 0.8345, 0.0047, 0.0118], ["N", 0.6641, 0.1666, 0.0137], ["N", 0.8277, 0.494, 0.0132], ["N", 0.9939, 0.8227, 0.0123], ["N", 0.0027, 0.3363, 0.0148], ["Ga", 0.1673, 0.6663, 0.0545], ["Ga", 0.3343, 0.0006, 0.0545], ["Ga", 0.1661, 0.1663, 0.0542], ["Ga", 0.3338, 0.5008, 0.0541], ["Ga", 0.4999, 0.8336, 0.0526], ["Ga", 0.4998, 0.3347, 0.0537], ["Ga", 0.6673, 0.6676, 0.0525], ["Ga", 0.8334, 0.0007, 0.053], ["Ga", 0.6662, 0.1666, 0.0537], ["Ga", 0.8324, 0.4997, 0.0536], ["Ga", 0.9984, 0.8309, 0.0532], ["Ga", 0.0007, 0.3337, 0.0544], ["N", 0.0, 0.5, 0.0669], ["N", 0.1667, 0.8333, 0.0669], ["N", 0.0, 0.0, 0.0669], ["N", 0.1667, 0.3333, 0.0669], ["N", 0.3333, 0.6667, 0.0669], ["N", 0.3333, 0.1667, 0.0669], ["N", 0.5, 0.5, 0.0669], ["N", 0.6667, 0.8333, 0.0669], ["N", 0.5, 0.0, 0.0669], ["N", 0.6667, 0.3333, 0.0669], ["N", 0.8333, 0.6667, 0.0669], ["N", 0.8333, 0.1667, 0.0669], ["Ga", 0.0, 0.5, 0.1074], ["Ga", 0.1667, 0.8333, 0.1074], ["Ga", 0.0, 0.0, 0.1074], ["Ga", 0.1667, 0.3333, 0.1074], ["Ga", 0.3333, 0.6667, 0.1074], ["Ga", 0.3333, 0.1667, 0.1074], ["Ga", 0.5, 0.5, 0.1074], ["Ga", 0.6667, 0.8333, 0.1074], ["Ga", 0.5, 0.0, 0.1074], ["Ga", 0.6667, 0.3333, 0.1074], ["Ga", 0.8333, 0.6667, 0.1074], ["Ga", 0.8333, 0.1667, 0.1074], ["N", 0.1667, 0.6667, 0.1206], ["N", 0.3333, 1.0, 0.1206], ["N", 0.1667, 0.1667, 0.1206], ["N", 0.3333, 0.5, 0.1206], ["N", 0.5, 0.8333, 0.1206], ["N", 0.5, 0.3333, 0.1206], ["N", 0.6667, 0.6667, 0.1206], ["N", 0.8333, 1.0, 0.1206], ["N", 0.6667, 0.1667, 0.1206], ["N", 0.8333, 0.5, 0.1206], ["N", 0.0, 0.8333, 0.1206], ["N", 1.0, 0.3333, 0.1206], ["Ga", 0.1667, 0.6667, 0.1611], ["Ga", 0.3333, 1.0, 0.1611], ["Ga", 0.1667, 0.1667, 0.1611], ["Ga", 0.3333, 0.5, 0.1611], ["Ga", 0.5, 0.8333, 0.1611], ["Ga", 0.5, 0.3333, 0.1611], ["Ga", 0.6667, 0.6667, 0.1611], ["Ga", 0.8333, 1.0, 0.1611], ["Ga", 0.6667, 0.1667, 0.1611], ["Ga", 0.8333, 0.5, 0.1611], ["Ga", 0.0, 0.8333, 0.1611], ["Ga", 1.0, 0.3333, 0.1611], ["N", 0.0, 0.5, 0.1743], ["N", 0.1667, 0.8333, 0.1743], ["N", 0.0, 0.0, 0.1743], ["N", 0.1667, 0.3333, 0.1743], ["N", 0.3333, 0.6667, 0.1743], ["N", 0.3333, 0.1667, 0.1743], ["N", 0.5, 0.5, 0.1743], ["N", 0.6667, 0.8333, 0.1743], ["N", 0.5, 0.0, 0.1743], ["N", 0.6667, 0.3333, 0.1743], ["N", 0.8333, 0.6667, 0.1743], ["N", 0.8333, 0.1667, 0.1743], ["Ga", 0.0, 0.5, 0.2148], ["Ga", 0.1667, 0.8333, 0.2148], ["Ga", 0.0, 0.0, 0.2148], ["Ga", 0.1667, 0.3333, 0.2148], ["Ga", 0.3333, 0.6667, 0.2148], ["Ga", 0.3333, 0.1667, 0.2148], ["Ga", 0.5, 0.5, 0.2148], ["Ga", 0.6667, 0.8333, 0.2148], ["Ga", 0.5, 0.0, 0.2148], ["Ga", 0.6667, 0.3333, 0.2148], ["Ga", 0.8333, 0.6667, 0.2148], ["Ga", 0.8333, 0.1667, 0.2148], ["N", 0.1667, 0.6667, 0.228], ["N", 0.3333, 1.0, 0.228], ["N", 0.1667, 0.1667, 0.228], ["N", 0.3333, 0.5, 0.228], ["N", 0.5, 0.8333, 0.228], ["N", 0.5, 0.3333, 0.228], ["N", 0.6667, 0.6667, 0.228], ["N", 0.8333, 1.0, 0.228], ["N", 0.6667, 0.1667, 0.228], ["N", 0.8333, 0.5, 0.228], ["N", 0.0, 0.8333, 0.228], ["N", 1.0, 0.3333, 0.228], ["H", 0.3333, 1.0, 0.2491], ["H", 0.1667, 0.1667, 0.2491], ["H", 0.3333, 0.5, 0.2491], ["H", 0.5, 0.8333, 0.2491], ["H", 0.6667, 0.6667, 0.2491], ["H", 0.6667, 0.1667, 0.2491], ["H", 0.8333, 0.5, 0.2491], ["H", 0.0, 0.8333, 0.2491], ["H", 1.0, 0.3333, 0.2491], ["O", 0.5464, 0.5548, 0.8706], ["O", 0.4575, 0.8527, 0.7515], ["O", 0.2473, 0.888, 0.7762], ["O", 0.896, 0.9282, 0.6923], ["Si", 0.7334, 0.8823, 0.6851], ["O", 0.0634, 0.412, 0.6594], ["Si", 0.4553, 0.2229, 0.7012], ["O", 0.5917, 0.3825, 0.7065], ["O", 0.5373, 0.722, 0.8322], ["O", 0.6958, 0.8865, 0.9591], ["Si", 0.1626, 0.0837, 0.8496], ["O", 0.7214, 0.9527, 0.7634], ["O", 0.4773, 0.3113, 0.7563], ["O", 0.6756, 0.7317, 0.6692], ["O", 0.0322, 0.3875, 0.9229], ["O", 0.8547, 0.258, 0.9668], ["O", 0.4536, 0.6529, 0.6069], ["O", 0.7115, 0.8768, 0.8845], ["O", 0.8071, 0.3928, 0.9266], ["Si", 0.7459, 0.5058, 0.7169], ["O", 0.0405, 0.9838, 0.8721], ["O", 0.7214, 0.971, 0.8173], ["O", 0.0393, 0.059, 0.6172], ["O", 0.822, 0.1502, 0.6187], ["O", 0.3368, 0.1542, 0.965], ["Si", 0.5936, 0.832, 0.7454], ["O", 0.8917, 0.9105, 0.9179], ["O", 0.6598, 0.4013, 0.8594], ["Si", 0.4681, 0.1584, 0.9506], ["O", 0.1591, 0.9971, 0.8231], ["Si", 0.6988, 0.9993, 0.6303], ["O", 0.7755, 0.5857, 0.9603], ["Si", 0.0829, 0.5401, 0.6397], ["O", 0.3362, 0.4914, 0.6589], ["O", 0.7125, 0.2785, 0.7538], ["Si", 0.3034, 0.0662, 0.8992], ["O", 0.5495, 0.9833, 0.6196], ["O", 0.9746, 0.3193, 0.7376], ["O", 0.8547, 0.8232, 0.8374], ["O", 0.2968, 0.9162, 0.8919], ["O", 0.301, 0.1378, 0.8701], ["Si", 0.8782, 0.381, 0.7481], ["O", 0.1517, 0.8564, 0.6206], ["O", 0.9618, 0.4982, 0.6171], ["O", 0.8823, 0.1902, 0.7907], ["O", 0.7994, 0.3296, 0.8244], ["O", 0.2902, 0.1687, 0.7059], ["Si", 0.1818, 0.3814, 0.6714], ["O", 0.4726, 0.2104, 0.668], ["Si", 0.858, 0.7191, 0.8139], ["Si", 0.1714, 0.1927, 0.6291], ["Si", 0.0728, 0.7985, 0.6498], ["O", 0.6156, 0.2896, 0.6143], ["O", 0.1741, 0.0382, 0.9189], ["Si", 0.5607, 0.8764, 0.8261], ["O", 0.9538, 0.9941, 0.7876], ["O", 0.323, 0.4658, 0.8383], ["Ta", 0.1143, 0.9545, 0.7818], ["O", 0.8058, 0.1391, 0.9199], ["Si", 0.1581, 0.3667, 0.8437], ["O", 0.808, 0.6581, 0.8842], ["O", 0.5605, 0.6774, 0.7557], ["Si", 0.7307, 0.4289, 0.8281], ["O", 0.6246, 0.4595, 0.9135], ["Si", 0.9216, 0.3388, 0.804], ["Si", 0.1056, 0.3022, 0.7291], ["Ta", 0.0887, 0.0127, 0.7053], ["O", 0.235, 0.8381, 0.9668], ["O", 0.1915, 0.3496, 0.9649], ["Si", 0.7116, 0.4534, 0.94], ["O", 0.6651, 0.4999, 0.6521], ["Ta", 0.7275, 0.9475, 0.9233], ["O", 0.0651, 0.3922, 0.8215], ["Si", 0.8763, 0.2981, 0.9351], ["Ta", 0.5188, 0.3341, 0.6378], ["Ta", 0.8556, 0.8411, 0.8752], ["Ta", 0.1363, 0.6927, 0.9434], ["Si", 0.1676, 0.4798, 0.9038], ["O", 0.7124, 0.9858, 0.664], ["O", 0.1226, 0.9125, 0.6751], ["O", 0.6375, 0.4239, 0.8021], ["O", 0.4451, 0.8684, 0.805], ["O", 0.721, 0.5574, 0.7465], ["O", 0.155, 0.2247, 0.6615], ["O", 0.0961, 0.6677, 0.6585], ["O", 0.7181, 0.8749, 0.6167], ["O", 0.2997, 0.4802, 0.9183], ["O", 0.3163, 0.1877, 0.621], ["O", 0.2254, 0.3402, 0.7519], ["Si", 0.0329, 0.9258, 0.9344], ["O", 0.4901, 0.1311, 0.7228], ["O", 0.2266, 0.5801, 0.622], ["O", 0.9425, 0.4451, 0.7786], ["O", 0.2439, 0.1506, 0.7798], ["O", 0.2001, 0.6469, 0.9079], ["O", 0.1299, 0.209, 0.8432], ["O", 0.5298, 0.8861, 0.916], ["O", 0.0424, 0.1452, 0.7193], ["O", 0.2895, 0.626, 0.9612], ["O", 0.5146, 0.0514, 0.9621], ["O", 0.1909, 0.4043, 0.7038], ["Ta", 0.5994, 0.5445, 0.7749], ["O", 0.8733, 0.4747, 0.7229], ["Si", 0.8246, 0.0231, 0.7895], ["O", 0.4102, 0.4415, 0.7879], ["Si", 0.7664, 0.6561, 0.6648], ["O", 0.1259, 0.4116, 0.8737], ["O", 0.9033, 0.7362, 0.6453], ["O", 0.718, 0.6901, 0.7979], ["O", 0.6049, 0.3179, 0.9603], ["O", 0.4695, 0.531, 0.9625], ["Si", 0.3441, 0.5197, 0.6257], ["Si", 0.4493, 0.5961, 0.8531], ["Si", 0.4066, 0.9186, 0.7762], ["O", 0.4618, 0.4534, 0.6179], ["O", 0.9819, 0.7686, 0.7925], ["O", 0.8132, 0.6294, 0.6947], ["O", 0.0148, 0.9709, 0.9641], ["O", 0.2045, 0.3459, 0.6143], ["O", 0.3776, 0.6581, 0.8744], ["O", 0.4964, 0.0887, 0.7768], ["Si", 0.3293, 0.3046, 0.7687], ["O", 0.5167, 0.9242, 0.856], ["O", 0.8546, 0.5914, 0.8306], ["Ta", 0.4081, 0.8323, 0.8866], ["O", 0.0829, 0.9368, 0.7397], ["Si", 0.3156, 0.492, 0.952], ["O", 0.4471, 0.1523, 0.9171], ["Si", 0.5454, 0.2035, 0.7529], ["Si", 0.6566, 0.5095, 0.8815], ["O", 0.0111, 0.5545, 0.9653], ["O", 0.6409, 0.8588, 0.7131], ["O", 0.0304, 0.7758, 0.9305]]}, "structure_after_r2scan": {"lattice_angstrom": [[9.567, 5.524, 0.0], [-9.567, 5.524, 0.0], [0.0, 0.0, 48.371]], "sites_fractional": [["Ga", 0.0005, 0.5009, 0.5808], ["Ga", 0.168, 0.8368, 0.5836], ["Ga", 0.997, 0.0045, 0.5809], ["Ga", 0.1662, 0.3336, 0.5756], ["Ga", 0.3399, 0.6701, 0.58], ["Ga", 0.3331, 0.1683, 0.5799], ["Ga", 0.4959, 0.5052, 0.5795], ["Ga", 0.6634, 0.8325, 0.5815], ["Ga", 0.5105, 0.0011, 0.5836], ["Ga", 0.6643, 0.3296, 0.5773], ["Ga", 0.835, 0.6686, 0.5747], ["Ga", 0.8334, 0.1654, 0.5817], ["N", 0.1688, 0.6712, 0.5684], ["N", 0.3386, 0.0019, 0.5699], ["N", 0.1678, 0.1655, 0.5656], ["N", 0.3298, 0.4988, 0.5641], ["N", 0.5021, 0.8374, 0.566], ["N", 0.4982, 0.3358, 0.5663], ["N", 0.6674, 0.667, 0.5672], ["N", 0.8344, 0.0014, 0.5661], ["N", 0.6689, 0.1666, 0.5664], ["N", 0.8326, 0.5002, 0.5667], ["N", 0.0019, 0.8373, 0.568], ["N", 0.9978, 0.3337, 0.5671], ["Ga", 0.1679, 0.668, 0.5275], ["Ga", 0.3354, 0.0, 0.528], ["Ga", 0.167, 0.166, 0.5258], ["Ga", 0.3332, 0.5006, 0.5251], ["Ga", 0.5006, 0.8346, 0.5267], ["Ga", 0.4988, 0.3334, 0.5263], ["Ga", 0.6654, 0.6674, 0.5261], ["Ga", 0.8336, 0.0006, 0.5268], ["Ga", 0.6666, 0.1645, 0.5266], ["Ga", 0.8334, 0.499, 0.5257], ["Ga", 0.0023, 0.8361, 0.5266], ["Ga", 0.9982, 0.3324, 0.5266], ["N", 0.0, 0.5, 0.5131], ["N", 0.1667, 0.8333, 0.5131], ["N", 0.0, 0.0, 0.5131], ["N", 0.1667, 0.3333, 0.5131], ["N", 0.3333, 0.6667, 0.5131], ["N", 0.3333, 0.1667, 0.5131], ["N", 0.5, 0.5, 0.5131], ["N", 0.6667, 0.8333, 0.5131], ["N", 0.5, 0.0, 0.5131], ["N", 0.6667, 0.3333, 0.5131], ["N", 0.8333, 0.6667, 0.5131], ["N", 0.8333, 0.1667, 0.5131], ["Ga", 0.0, 0.5, 0.4727], ["Ga", 0.1667, 0.8333, 0.4727], ["Ga", 0.0, 0.0, 0.4727], ["Ga", 0.1667, 0.3333, 0.4727], ["Ga", 0.3333, 0.6667, 0.4727], ["Ga", 0.3333, 0.1667, 0.4727], ["Ga", 0.5, 0.5, 0.4727], ["Ga", 0.6667, 0.8333, 0.4727], ["Ga", 0.5, 0.0, 0.4727], ["Ga", 0.6667, 0.3333, 0.4727], ["Ga", 0.8333, 0.6667, 0.4727], ["Ga", 0.8333, 0.1667, 0.4727], ["N", 0.1667, 0.6667, 0.4594], ["N", 0.3333, 1.0, 0.4594], ["N", 0.1667, 0.1667, 0.4594], ["N", 0.3333, 0.5, 0.4594], ["N", 0.5, 0.8333, 0.4594], ["N", 0.5, 0.3333, 0.4594], ["N", 0.6667, 0.6667, 0.4594], ["N", 0.8333, 1.0, 0.4594], ["N", 0.6667, 0.1667, 0.4594], ["N", 0.8333, 0.5, 0.4594], ["N", 0.0, 0.8333, 0.4594], ["N", 1.0, 0.3333, 0.4594], ["Ga", 0.1667, 0.6667, 0.419], ["Ga", 0.3333, 1.0, 0.419], ["Ga", 0.1667, 0.1667, 0.419], ["Ga", 0.3333, 0.5, 0.419], ["Ga", 0.5, 0.8333, 0.419], ["Ga", 0.5, 0.3333, 0.419], ["Ga", 0.6667, 0.6667, 0.419], ["Ga", 0.8333, 1.0, 0.419], ["Ga", 0.6667, 0.1667, 0.419], ["Ga", 0.8333, 0.5, 0.419], ["Ga", 0.0, 0.8333, 0.419], ["Ga", 1.0, 0.3333, 0.419], ["N", 0.0, 0.5, 0.4057], ["N", 0.1667, 0.8333, 0.4057], ["N", 0.0, 0.0, 0.4057], ["N", 0.1667, 0.3333, 0.4057], ["N", 0.3333, 0.6667, 0.4057], ["N", 0.3333, 0.1667, 0.4057], ["N", 0.5, 0.5, 0.4057], ["N", 0.6667, 0.8333, 0.4057], ["N", 0.5, 0.0, 0.4057], ["N", 0.6667, 0.3333, 0.4057], ["N", 0.8333, 0.6667, 0.4057], ["N", 0.8333, 0.1667, 0.4057], ["Ga", 0.0, 0.5, 0.3653], ["Ga", 0.1667, 0.8333, 0.3653], ["Ga", 0.0, 0.0, 0.3653], ["Ga", 0.1667, 0.3333, 0.3653], ["Ga", 0.3333, 0.6667, 0.3653], ["Ga", 0.3333, 0.1667, 0.3653], ["Ga", 0.5, 0.5, 0.3653], ["Ga", 0.6667, 0.8333, 0.3653], ["Ga", 0.5, 0.0, 0.3653], ["Ga", 0.6667, 0.3333, 0.3653], ["Ga", 0.8333, 0.6667, 0.3653], ["Ga", 0.8333, 0.1667, 0.3653], ["N", 0.1667, 0.6667, 0.352], ["N", 0.3333, 1.0, 0.352], ["N", 0.1667, 0.1667, 0.352], ["N", 0.3333, 0.5, 0.352], ["N", 0.5, 0.8333, 0.352], ["N", 0.5, 0.3333, 0.352], ["N", 0.6667, 0.6667, 0.352], ["N", 0.8333, 1.0, 0.352], ["N", 0.6667, 0.1667, 0.352], ["N", 0.8333, 0.5, 0.352], ["N", 0.0, 0.8333, 0.352], ["N", 1.0, 0.3333, 0.352], ["H", 0.3333, 1.0, 0.331], ["H", 0.1667, 0.1667, 0.331], ["H", 0.3333, 0.5, 0.331], ["H", 0.5, 0.8333, 0.331], ["H", 0.6667, 0.6667, 0.331], ["H", 0.6667, 0.1667, 0.331], ["H", 0.8333, 0.5, 0.331], ["H", 0.0, 0.8333, 0.331], ["H", 1.0, 0.3333, 0.331], ["Ga", 0.9999, 0.4986, 0.0026], ["Ga", 0.1717, 0.8334, 0.0025], ["Ga", 0.0021, 0.9935, 0.0001], ["Ga", 0.1671, 0.331, 0.0021], ["Ga", 0.3287, 0.6621, 0.9998], ["Ga", 0.3299, 0.1654, 0.0016], ["Ga", 0.4972, 0.5022, 0.9994], ["Ga", 0.6709, 0.8382, 0.9971], ["Ga", 0.4977, 0.001, 0.999], ["Ga", 0.6601, 0.328, 0.0012], ["Ga", 0.826, 0.6522, 0.9967], ["Ga", 0.8369, 0.1746, 0.0004], ["N", 0.1678, 0.665, 0.0149], ["N", 0.3347, 0.0007, 0.0148], ["N", 0.1631, 0.1616, 0.0141], ["N", 0.3337, 0.5014, 0.0147], ["N", 0.5003, 0.8328, 0.0105], ["N", 0.4986, 0.3365, 0.0135], ["N", 0.6694, 0.6704, 0.011], ["N", 0.8367, 0.0035, 0.0115], ["N", 0.6655, 0.1651, 0.0136], ["N", 0.8281, 0.4925, 0.0133], ["N", 0.9948, 0.8203, 0.0123], ["N", 0.0035, 0.3354, 0.0148], ["Ga", 0.1675, 0.6664, 0.0545], ["Ga", 0.3341, 0.0003, 0.0543], ["Ga", 0.1662, 0.1659, 0.0541], ["Ga", 0.3337, 0.5006, 0.0541], ["Ga", 0.5001, 0.8332, 0.0525], ["Ga", 0.4998, 0.3343, 0.0537], ["Ga", 0.6674, 0.6675, 0.0524], ["Ga", 0.8338, 0.0005, 0.0529], ["Ga", 0.6663, 0.1664, 0.0537], ["Ga", 0.8323, 0.4995, 0.0537], ["Ga", 0.9986, 0.8305, 0.0531], ["Ga", 0.0007, 0.3337, 0.0544], ["N", 0.0, 0.5, 0.0669], ["N", 0.1667, 0.8333, 0.0669], ["N", 0.0, 0.0, 0.0669], ["N", 0.1667, 0.3333, 0.0669], ["N", 0.3333, 0.6667, 0.0669], ["N", 0.3333, 0.1667, 0.0669], ["N", 0.5, 0.5, 0.0669], ["N", 0.6667, 0.8333, 0.0669], ["N", 0.5, 0.0, 0.0669], ["N", 0.6667, 0.3333, 0.0669], ["N", 0.8333, 0.6667, 0.0669], ["N", 0.8333, 0.1667, 0.0669], ["Ga", 0.0, 0.5, 0.1074], ["Ga", 0.1667, 0.8333, 0.1074], ["Ga", 0.0, 0.0, 0.1074], ["Ga", 0.1667, 0.3333, 0.1074], ["Ga", 0.3333, 0.6667, 0.1074], ["Ga", 0.3333, 0.1667, 0.1074], ["Ga", 0.5, 0.5, 0.1074], ["Ga", 0.6667, 0.8333, 0.1074], ["Ga", 0.5, 0.0, 0.1074], ["Ga", 0.6667, 0.3333, 0.1074], ["Ga", 0.8333, 0.6667, 0.1074], ["Ga", 0.8333, 0.1667, 0.1074], ["N", 0.1667, 0.6667, 0.1206], ["N", 0.3333, 1.0, 0.1206], ["N", 0.1667, 0.1667, 0.1206], ["N", 0.3333, 0.5, 0.1206], ["N", 0.5, 0.8333, 0.1206], ["N", 0.5, 0.3333, 0.1206], ["N", 0.6667, 0.6667, 0.1206], ["N", 0.8333, 1.0, 0.1206], ["N", 0.6667, 0.1667, 0.1206], ["N", 0.8333, 0.5, 0.1206], ["N", 0.0, 0.8333, 0.1206], ["N", 1.0, 0.3333, 0.1206], ["Ga", 0.1667, 0.6667, 0.1611], ["Ga", 0.3333, 1.0, 0.1611], ["Ga", 0.1667, 0.1667, 0.1611], ["Ga", 0.3333, 0.5, 0.1611], ["Ga", 0.5, 0.8333, 0.1611], ["Ga", 0.5, 0.3333, 0.1611], ["Ga", 0.6667, 0.6667, 0.1611], ["Ga", 0.8333, 1.0, 0.1611], ["Ga", 0.6667, 0.1667, 0.1611], ["Ga", 0.8333, 0.5, 0.1611], ["Ga", 0.0, 0.8333, 0.1611], ["Ga", 1.0, 0.3333, 0.1611], ["N", 0.0, 0.5, 0.1743], ["N", 0.1667, 0.8333, 0.1743], ["N", 0.0, 0.0, 0.1743], ["N", 0.1667, 0.3333, 0.1743], ["N", 0.3333, 0.6667, 0.1743], ["N", 0.3333, 0.1667, 0.1743], ["N", 0.5, 0.5, 0.1743], ["N", 0.6667, 0.8333, 0.1743], ["N", 0.5, 0.0, 0.1743], ["N", 0.6667, 0.3333, 0.1743], ["N", 0.8333, 0.6667, 0.1743], ["N", 0.8333, 0.1667, 0.1743], ["Ga", 0.0, 0.5, 0.2148], ["Ga", 0.1667, 0.8333, 0.2148], ["Ga", 0.0, 0.0, 0.2148], ["Ga", 0.1667, 0.3333, 0.2148], ["Ga", 0.3333, 0.6667, 0.2148], ["Ga", 0.3333, 0.1667, 0.2148], ["Ga", 0.5, 0.5, 0.2148], ["Ga", 0.6667, 0.8333, 0.2148], ["Ga", 0.5, 0.0, 0.2148], ["Ga", 0.6667, 0.3333, 0.2148], ["Ga", 0.8333, 0.6667, 0.2148], ["Ga", 0.8333, 0.1667, 0.2148], ["N", 0.1667, 0.6667, 0.228], ["N", 0.3333, 1.0, 0.228], ["N", 0.1667, 0.1667, 0.228], ["N", 0.3333, 0.5, 0.228], ["N", 0.5, 0.8333, 0.228], ["N", 0.5, 0.3333, 0.228], ["N", 0.6667, 0.6667, 0.228], ["N", 0.8333, 1.0, 0.228], ["N", 0.6667, 0.1667, 0.228], ["N", 0.8333, 0.5, 0.228], ["N", 0.0, 0.8333, 0.228], ["N", 1.0, 0.3333, 0.228], ["H", 0.3333, 1.0, 0.2491], ["H", 0.1667, 0.1667, 0.2491], ["H", 0.3333, 0.5, 0.2491], ["H", 0.5, 0.8333, 0.2491], ["H", 0.6667, 0.6667, 0.2491], ["H", 0.6667, 0.1667, 0.2491], ["H", 0.8333, 0.5, 0.2491], ["H", 0.0, 0.8333, 0.2491], ["H", 1.0, 0.3333, 0.2491], ["O", 0.5572, 0.5495, 0.8692], ["O", 0.4577, 0.8417, 0.7512], ["O", 0.2472, 0.8768, 0.7754], ["O", 0.8945, 0.9192, 0.6928], ["Si", 0.7329, 0.8751, 0.6851], ["O", 0.0694, 0.4129, 0.6601], ["Si", 0.4559, 0.2164, 0.7013], ["O", 0.5921, 0.3758, 0.707], ["O", 0.5279, 0.7027, 0.8303], ["O", 0.7039, 0.8854, 0.9586], ["Si", 0.1658, 0.0695, 0.8498], ["O", 0.7227, 0.9413, 0.7632], ["O", 0.4793, 0.3011, 0.7567], ["O", 0.6763, 0.7255, 0.6691], ["O", 0.0385, 0.3969, 0.9233], ["O", 0.8589, 0.2528, 0.9662], ["O", 0.4566, 0.6518, 0.6067], ["O", 0.7218, 0.8724, 0.8844], ["O", 0.8073, 0.3863, 0.9264], ["Si", 0.7469, 0.4983, 0.7174], ["O", 0.0478, 0.9655, 0.8725], ["O", 0.719, 0.9541, 0.8172], ["O", 0.0402, 0.0614, 0.6171], ["O", 0.8217, 0.1485, 0.6191], ["O", 0.3407, 0.1532, 0.9647], ["Si", 0.5936, 0.8208, 0.7454], ["O", 0.8988, 0.9036, 0.9181], ["O", 0.6634, 0.3884, 0.86], ["Si", 0.471, 0.1549, 0.9504], ["O", 0.1616, 0.9839, 0.8232], ["Si", 0.6997, 0.9966, 0.6306], ["O", 0.7771, 0.5812, 0.9601], ["Si", 0.0868, 0.5392, 0.64], ["O", 0.3422, 0.4936, 0.659], ["O", 0.7146, 0.2674, 0.7538], ["Si", 0.3104, 0.059, 0.899], ["O", 0.5505, 0.9806, 0.6196], ["O", 0.98, 0.3147, 0.7377], ["O", 0.8583, 0.8114, 0.8378], ["O", 0.3049, 0.9097, 0.8923], ["O", 0.3067, 0.1286, 0.8697], ["Si", 0.8804, 0.3722, 0.7484], ["O", 0.1506, 0.8538, 0.6205], ["O", 0.9655, 0.4954, 0.6175], ["O", 0.8805, 0.1763, 0.7909], ["O", 0.801, 0.3178, 0.8248], ["O", 0.291, 0.1611, 0.7067], ["Si", 0.189, 0.3831, 0.6718], ["O", 0.4712, 0.2069, 0.6681], ["Si", 0.8597, 0.7072, 0.8141], ["Si", 0.174, 0.1933, 0.6289], ["Si", 0.0738, 0.7955, 0.6498], ["O", 0.6171, 0.2871, 0.6143], ["O", 0.1819, 0.0326, 0.9188], ["Si", 0.5575, 0.8605, 0.8256], ["O", 0.9538, 0.982, 0.7882], ["O", 0.3232, 0.4457, 0.8394], ["Ta", 0.1148, 0.9434, 0.7818], ["O", 0.8171, 0.1389, 0.9189], ["Si", 0.1573, 0.3499, 0.8443], ["O", 0.8142, 0.6449, 0.8846], ["O", 0.56, 0.6666, 0.7561], ["Si", 0.7321, 0.4169, 0.8285], ["O", 0.6241, 0.4516, 0.9135], ["Si", 0.9221, 0.3251, 0.8044], ["Si", 0.11, 0.2971, 0.7288], ["Ta", 0.0879, 0.0053, 0.7055], ["O", 0.2364, 0.8292, 0.9664], ["O", 0.1892, 0.3419, 0.965], ["Si", 0.7131, 0.4481, 0.94], ["O", 0.6663, 0.4942, 0.6525], ["Ta", 0.7375, 0.9459, 0.9226], ["O", 0.0656, 0.3762, 0.8219], ["Si", 0.8811, 0.2953, 0.9346], ["Ta", 0.5194, 0.3302, 0.6378], ["Ta", 0.8611, 0.8282, 0.8756], ["Ta", 0.1396, 0.6831, 0.9431], ["Si", 0.1738, 0.4749, 0.9033], ["O", 0.713, 0.9803, 0.6643], ["O", 0.1236, 0.9099, 0.6749], ["O", 0.637, 0.4124, 0.8029], ["O", 0.4445, 0.858, 0.8046], ["O", 0.7215, 0.5485, 0.7471], ["O", 0.1629, 0.2275, 0.6614], ["O", 0.0997, 0.6669, 0.6588], ["O", 0.72, 0.8734, 0.6168], ["O", 0.301, 0.4688, 0.9184], ["O", 0.3172, 0.186, 0.6206], ["O", 0.2252, 0.3242, 0.7519], ["Si", 0.0404, 0.9193, 0.9341], ["O", 0.493, 0.1238, 0.7223], ["O", 0.2306, 0.5802, 0.6224], ["O", 0.943, 0.4329, 0.7793], ["O", 0.2471, 0.14, 0.781], ["O", 0.2117, 0.6443, 0.907], ["O", 0.1254, 0.1908, 0.8445], ["O", 0.5386, 0.8793, 0.9153], ["O", 0.0436, 0.1424, 0.7171], ["O", 0.2911, 0.6181, 0.9609], ["O", 0.5147, 0.046, 0.962], ["O", 0.1997, 0.4039, 0.7043], ["Ta", 0.5993, 0.534, 0.7755], ["O", 0.8739, 0.467, 0.7236], ["Si", 0.8237, 0.0094, 0.7896], ["O", 0.4095, 0.4299, 0.7881], ["Si", 0.7674, 0.6498, 0.6652], ["O", 0.1254, 0.398, 0.8741], ["O", 0.9037, 0.7304, 0.6455], ["O", 0.7194, 0.6791, 0.7984], ["O", 0.6084, 0.3133, 0.9605], ["O", 0.4684, 0.5185, 0.9625], ["Si", 0.3482, 0.5199, 0.6258], ["Si", 0.4503, 0.5817, 0.8528], ["Si", 0.4063, 0.9075, 0.7757], ["O", 0.4646, 0.4521, 0.6182], ["O", 0.9835, 0.7568, 0.7925], ["O", 0.8131, 0.6229, 0.6953], ["O", 0.0256, 0.9633, 0.9642], ["O", 0.2077, 0.3467, 0.6143], ["O", 0.3823, 0.6429, 0.8749], ["O", 0.4969, 0.0774, 0.7762], ["Si", 0.3306, 0.2923, 0.769], ["O", 0.5152, 0.9053, 0.8559], ["O", 0.8562, 0.5794, 0.8308], ["Ta", 0.4093, 0.8177, 0.8871], ["O", 0.0821, 0.9315, 0.7403], ["Si", 0.3156, 0.4823, 0.952], ["O", 0.4534, 0.1496, 0.9169], ["Si", 0.5476, 0.1936, 0.7527], ["Si", 0.6615, 0.4994, 0.8815], ["O", 0.0117, 0.5513, 0.9656], ["O", 0.6394, 0.8474, 0.7131], ["O", 0.0364, 0.7685, 0.9298]]}, "definitions": "The barrier for holes is the channel's valence edge less the insulator's, and that for electrons is the insulator's conduction edge less the channel's. By our own rule, the glass's valence edge passes over one filled level for every 20 anions, which in oxides usually puts it 0.2 to 0.7 eV under the highest, and with nitrogen can put it further. Its conduction edge passes over up to as many empty levels that are spread over fewer than ten atoms.", "run_times": ["r²SCAN and HSE06 on the channel's crystal (4 atoms): 11 s on 16 vCPUs (Intel Xeon).", "melt, quench and vibrations of the glass with PET-MAD, 6 runs (124 atoms): 1,035 to 2,204 s each on 4 vCPUs (AMD EPYC, Intel Xeon).", "r²SCAN relaxation of the glass in the DFT code, 6 runs (124 atoms): 179 to 843 s each on 16 vCPUs (AMD EPYC).", "levels of the glass in the DFT code, once with HSE06 and twice with dielectric-dependent PBE0, 6 runs (124 atoms): 319 to 1,192 s each on 16 vCPUs (AMD EPYC, Intel Xeon).", "melt and quench of the insulator on the channel with PET-MAD, 10 runs (301 atoms): 680 to 3,142 s each on 16 vCPUs (AMD EPYC, Intel Xeon).", "r²SCAN relaxation of the stack in the DFT code, 10 runs (391 atoms): 357 to 990 s each on 16 vCPUs (AMD EPYC, Intel Xeon)."]}